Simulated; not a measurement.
{"formula": "SrMgIr2Ga2", "space_group": "P-3m1", "property": "orbital make-up of the electronic states", "method": {"name": "r²SCAN, with Löwdin's projections of the states", "program": "our DFT code", "known_error": "In our tests on 61 crystals, our DFT code and VASP agreed within 0.05 eV on a centre and 1 point on a share nine times in ten, but another choice of orbitals often changes a share by 10 to 60% of itself, and typically moves a centre by 0.1 eV, or by 0.3 for an early metal's d and 0.7 for a metal's p."}, "notes": ["Our DFT code projects the states on free atoms' orbitals, made orthogonal by Löwdin's method, and our own script averages over energy, so counts and shares are approximate.", "A shell's centre is the mean energy of the middle 80% of its filled states, over all its element's atoms, and its marks are the means around their 10% and 90% points. Its count includes its share of the bonds, so a formally empty shell has one too.", "Energies are from the Fermi level, and states are counted down to −12 eV, or −17 for Ga 4s and Ga 4p. A shell may have gaps between its marks, so its centre is a mean and needn't be a level. Weight in a distant band can pull a mark far out, and the centre too.", "Densities of states are of both spins, and are converged to about 5%, except beside narrow peaks and in dips. Those at the Fermi level are averaged over about 0.1 eV, so beside a steep edge they take in its tail.", "The rest of the states lies in shells that aren't named, such as most elements' outer s, or in no orbital, as between the atoms. Most metals' empty p shells aren't projected on, so their neighbours' counts and shares take in part of that weight.", "The empty d shell of Sr is projected on for the shares, and not for the counts.", "The d shell of Sr is wide enough to take in part of the neighbours' states, so its weight at the Fermi level can be too high.", "These states are calculated without spin–orbit coupling, which would split Ir 5d."], "values": {"filled_shells": {"Ir 5d": {"electrons_per_atom": 8.4, "centre_eV": -2.25, "lower_mark_eV": -4.3, "upper_mark_eV": -0.9}, "Ga 4s": {"electrons_per_atom": 1.4, "centre_eV": -6.61, "lower_mark_eV": -8.6, "upper_mark_eV": -2.1}, "Ga 4p": {"electrons_per_atom": 2.5, "centre_eV": -2.87, "lower_mark_eV": -5.5, "upper_mark_eV": -0.4}}, "states_at_the_fermi_level_per_eV_per_atom": 0.32, "mean_states_per_eV_per_atom_in_ranges_from_the_fermi_level": {"−1.5 to 0 eV": 0.78, "−0.3 to 0 eV": 0.43, "0 to 0.3 eV": 0.26, "0 to 1.5 eV": 0.35}, "shares_at_the_fermi_level_percent": {"Ga 4p": 37, "Ir 5d": 32, "Sr 4d": 14, "Ga 4s": 5, "the rest": 12}, "states_at_the_fermi_level_per_eV_per_atom_of_its_element": {"Sr 4d": 0.27, "Ir 5d": 0.31, "Ga 4s": 0.049, "Ga 4p": 0.36}}, "structure": {"cell": {"a": 4.309, "c": 7.313}, "sites": [["Sr", "1a", 0, 0, 0], ["Mg", "1b", 0, 0, 0.5], ["Ir", "2d", "1/3", "2/3", 0.3468], ["Ga", "2d", "1/3", "2/3", 0.7008]], "relaxed_in": "r²SCAN", "starting_structure": "a calculated one from the Alexandria database"}, "ground_state": {"method": "r²SCAN", "program": "our DFT code", "energy_above_hull_meV_per_atom": 23, "magnetic_order": "none"}, "notes_on_the_results": {"notes": ["Within 1.5 eV of the Fermi level the density of states, per eV and atom and averaged over about 0.1 eV, is highest (1.32) at −1.05 eV. Within 1.5 eV of the Fermi level it is lowest (0.19) at +0.50 eV."]}, "run_times": {"this_property": ["Our DFT code, r²SCAN single point with density of states, 2 runs (6 atoms, 500 k-points, 2,916-point k-mesh for the density of states): 11 to 12 s each on 16 vCPUs (AMD EPYC).", "Of these, the runs added for the analysis of the shells (methods run: r²SCAN) used 3.2 vCPU-minutes.", "Of these, the runs added for the analysis of the Fermi level (methods run: r²SCAN) used 2.9 vCPU-minutes.", "A calculation may also rest on runs that weren't added for it."]}}